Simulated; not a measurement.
{"formula": "YHO", "space_group": "R-3m", "property": "relaxed structure and formation energy", "method": {"name": "r²SCAN", "program": "dft", "known_error": "On oxides and halides in our tests, it missed measured formation enthalpies by 0.07 eV per atom and volumes by 1% on average. Its competing phases and elements may have used any of our builds. Put on one zero, their energies agreed within 0.13 meV per atom in nine of ten, but about one magnetic run in fifty ended in another state."}, "notes": ["A learned potential took the relaxation's first steps, and DFT finished it. No distortion of lower symmetry was looked for, except any that an order of spins or orbitals brings, so the crystal may be unstable against one.", "The hull is built from a list of measured and predicted phases of these elements, in the same method. Most of those were relaxed by a learned potential and then loosely by DFT, which in a few left the potential's cell as it was.", "In our tests the cohesive energies of 22 transition metals missed by 0.4 eV per atom on average, and a compound carries its elements' errors in proportion.", "The formation energy leaves out zero-point energy, which matters with so much hydrogen.", "The formation energy is relative to hcp Y (ferromagnetic in r²SCAN, unlike the real metal; the moments lower that metal by about 40 meV per Y atom), O₂ molecules and H₂ molecules.", "The gap in r²SCAN is typically 20 to 30% too narrow, by our tests."], "values": {"formation_energy_eV_per_atom": -2.485, "energy_above_hull_meV_per_atom": 16, "cohesive_energy_eV_per_atom": 5.58, "band_gap_eV": 3.36, "gap_is_direct": false, "least_direct_gap_eV": 4.18, "density_g_per_cm3": 4.64, "volume_Å3_per_atom": 12.64, "magnetic_order": "none", "dimensions_of_bonding": 3, "is_polar": false, "nearest_neighbours_Å": {"Y–O": 2.24, "Y–H": 2.31}, "neighbours": {"Y": "4 O (3 at 2.24 and 1 at 2.32 Å) and 4 H (1 at 2.31 and 3 at 2.40 Å) [YO₄H₄ cube]", "O": "4 Y (3 at 2.24 and 1 at 2.32 Å)", "H": "4 Y (1 at 2.31 and 3 at 2.40 Å)"}, "shortest_distances_of_other_pairs_Å": {"Y–Y": 3.6}, "lowest_mixture_of_other_formulas": [{"formula": "Y2O3", "space_group": "Ia-3", "share_of_atoms": 0.556, "formation_energy_eV_per_atom": -3.871, "structure_is_from": "the Materials Project"}, {"formula": "YH3", "space_group": "P6_3cm", "share_of_atoms": 0.444, "formation_energy_eV_per_atom": -0.714, "structure_is_from": "the Materials Project"}], "energy_above_that_mixture_meV_per_atom": -17}, "measured": ["Measured on YHO (fcc): optical gap 3.6 eV (film, direct allowed transitions, approximate value)."], "structure": {"cell": {"a": 3.762, "c": 18.552}, "sites": [["Y", "6c", 0, 0, 0.2439], ["O", "6c", 0, 0, 0.1189], ["H", "6c", 0, 0, 0.3683]], "relaxed_in": "r²SCAN", "before_relaxation": {"source": "a calculated one, made by putting other elements into a structure from the Materials Project or the Crystallography Open Database and relaxing it with the learned potential PET-OMat", "space_group": "R-3m", "cell": {"a": 3.773, "c": 18.63}, "sites": [["Y", "6c", 0, 0, 0.2437], ["O", "6c", 0, 0, 0.1186], ["H", "6c", 0, 0, 0.3676]]}}, "notes_on_the_results": {"notes": ["Through its 4 O and 4 H, Y shares edges with 12 Y.", "The crystal lies 16 meV per atom above another structure of this formula, one from OQMD in space group F-43m. That structure has a formation energy of −2.501 eV per atom and 12.2 Å³ per atom, and is listed with 3 atoms in its primitive cell. On its own mesh of k-points, that structure's gap is 4.2 eV in r²SCAN.", "No moments survive from a start with parallel spins.", "The band gap is indirect, from a point near k = (0.2, 0, 1.27) to a point near k = (0.27, 0.27, 0). The least direct gap lies at a point near k = (0.22, 0, 1.26). Here k is in the reciprocal axes of the conventional cell."]}, "run_times": {"relaxation_and_ground_state": ["The learned potential PET-MAD, first guess at the structure, which DFT may not use (6 atoms): 7 s on 4 vCPUs (AMD EPYC).", "r²SCAN single point, 2 runs (6 atoms): 5 s (108 k-points, spin-polarised) and 6 s (500 k-points) on 4 vCPUs (Intel Xeon).", "r²SCAN relaxation (6 atoms, 108 k-points, 5 steps): 7 s on 4 vCPUs (Intel Xeon).", "r²SCAN single point with band energies, 3 runs (6 atoms, 108 k-points): from 5 s (bands at 40 k-points) to 6 s (bands at 41 k-points) on 4 vCPUs (Intel Xeon), summing to 17 s.", "Together these used 2.8 vCPU-minutes."]}}